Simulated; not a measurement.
{"formula": "SrAg2SiS4", "space_group": "I222", "property": "Bader charges", "method": {"name": "r²SCAN, with Bader's analysis of the density", "program": "our DFT code", "known_error": "In our tests on over 100 crystals, our DFT code's and VASP's mean charges of an element differed by 0.01 e in the median, and by about 0.3 e at most, in perchlorates, where our DFT code's match a calculation with all the electrons."}, "notes": ["A Bader charge is not an oxidation state: in a salt it's usually smaller, and in an alloy it also counts how the atoms share the space.", "Our own script averages the atoms' charges, and gives any maximum of the density on a bond between two like atoms of a non-metal or metalloid to those atoms.", "The remaining notes are on the crystal's structure and ground state.", "r²SCAN puts Cu's and Ag's filled d levels too high, so such a compound's gap is typically 0.6 to 1.1 eV too narrow, and can close."], "structure": {"cell": {"a": 6.747, "b": 6.841, "c": 7.626}, "sites": [["Ag", "4i", 0, 0, 0.2966], ["Sr", "2b", 0.5, 0, 0], ["Si", "2d", 0, 0.5, 0], ["S", "8k", 0.1827, 0.3164, 0.8422]], "relaxed_in": "r²SCAN", "starting_structure": "a calculated one, made by putting other elements into a structure from the Materials Project or the Crystallography Open Database and relaxing it with the learned potential PET-OMat"}, "values": {"mean_charges_e": {"Ag": 0.4, "Sr": 1.6, "Si": 2.69, "S": -1.27}, "mean_basin_volumes_Å3": {"Ag": 20.7, "Sr": 19.6, "Si": 5.6, "S": 27.4}}, "ground_state": {"method": "r²SCAN", "program": "our DFT code", "energy_above_hull_meV_per_atom": 0, "magnetic_order": "none"}, "run_times": {"this_property": ["Our DFT code, r²SCAN single point with Bader charges (8 atoms, 6×6×6 k-mesh): 14 s on 4 vCPUs (AMD EPYC)."]}}